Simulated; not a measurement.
{"formula": "Na2SrPuS4", "space_group": "P2/m", "property": "band gap", "method": {"name": "HSE06, without phonons or spin–orbit coupling", "program": "dft", "known_error": "We have no test on such magnets, and in our tests on four magnetic dioxides of actinides HSE06 missed the measured gap by 0.3 eV on average."}, "notes": ["The least direct gap is taken within one spin.", "HSE06 with spin–orbit coupling isn't set up here for magnets.", "Spin–orbit coupling, which is left out, splits a partly filled f shell, and may change this gap markedly.", "Coordinates of k are in the reciprocal axes of the conventional cell.", "The remaining notes are on the crystal's structure and ground state.", "A partly filled 5f shell has several states in r²SCAN, and a calculation can end in one that is up to 0.1 eV per atom above the lowest, with another gap and another ranking of the magnetic orders.", "r²SCAN puts the filled 5f levels of plutonium too high and the empty ones too low, so the real gap may be much wider than r²SCAN's.", "r²SCAN can choose the wrong magnetic order, or give one to a crystal that really has none."], "caution": "The crystal's structure or ground state is in some doubt; see the notes after the results.", "structure": {"cell": {"a": 6.996, "b": 4.127, "c": 7.176, "beta": 109.68}, "sites": [["Na", "1a", 0, 0, 0], ["Na", "1f", 0, 0.5, 0.5], ["Sr", "1e", 0.5, 0.5, 0], ["Pu", "1g", 0.5, 0, 0.5], ["S", "2m", 0.2667, 0, 0.7272], ["S", "2n", 0.2712, 0.5, 0.2771]], "relaxed_in": "r²SCAN", "starting_structure": "a calculated one from the Alexandria database"}, "values": {"band_gap_eV": 1.55, "gap_type": "indirect", "valence_top_at": "Γ", "conduction_bottom_at": "zone-boundary point k = (0, 0.5, 0)", "least_direct_gap_eV": 1.81, "least_direct_gap_at": "zone-boundary point k = (0.5, 0.5, 0)", "band_gap_with_spin_orbit_eV": null}, "ground_state": {"method": "r²SCAN", "program": "dft", "energy_above_hull_meV_per_atom": 37, "band_gap_eV": 0.63, "band_gap_with_spin_orbit_eV": 0.48, "magnetic_order": "ferromagnetic", "kind_of_order_is_decided_in_this_method": false}, "notes_on_the_results": {"notes": ["Both edges belong to the majority spin.", "The remaining notes are on the crystal's structure and ground state.", "The ground state's moments on plutonium are the spins alone, without the orbital moments that spin–orbit coupling brings. The real moments on plutonium, and their order, may be quite different, or they may vanish.", "The magnetic order is undecided, since the lowest states are too close to rank with confidence.", "A run with spin–orbit coupling can settle in several states, so it was started both afresh and from the saved density of a run without the coupling. The start from the density gives the values with the coupling, since it ended 15 meV per Pu atom below the fresh start, which had a gap of 0.64 eV. These starts can't rule out a still lower state. Each run that read the density was on the DFT code, and its time includes a repeat of the run that saved it."]}, "run_times": {"this_property": ["HSE06 single point with band energies, 2 runs (8 atoms, 45 k-points, bands at 11 k-points, spin-polarised): 2.9 to 3.4 min each on 16 vCPUs (Intel Xeon).", "PBEsol+U single point, 2 runs (8 atoms, 18 k-points, spin-polarised): 7 to 13 s each on 4 vCPUs (Intel Xeon).", "PBEsol+U search for the lowest filling of the orbitals (8 atoms, 18 k-points, spin-polarised, light settings): 43 s on 4 vCPUs (Intel Xeon).", "Together these used 1.8 vCPU-hours."]}}